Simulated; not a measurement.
{"formula": "Na3Tl3OsO8", "space_group": "C2/m", "property": "refractive index and optical absorption", "method": {"name": "r²SCAN by independent particles, moved to HSE06's gap, without excitons, local fields, phonons or spin–orbit coupling", "program": "dft", "known_error": "We have no test on magnets, and in our tests on 54 other crystals with direct gaps over 1.2 eV, it missed the refractive index measured below the gap by 3% on average."}, "notes": ["In a magnet one shift for all transitions is crude, and those within an ion's own shell, which colour many such crystals, are missing. With Tl, spin–orbit coupling could lower the edge by anything from almost nothing to about 1.2 eV, and no value from this spectrum is corrected for that. If p, d or f levels of Tl and Os form a band edge, spin–orbit coupling mixes them, which can brighten a weak or forbidden transition, though not one that parity forbids, and can shrink the spread between polarisations.", "Spin–orbit coupling, which is left out, may change the gap and this spectrum.", "The onsets share the error of HSE06's gap. In our one test on a magnet of a 4d or 5d metal HSE06's gap was about 2 eV wider than the measured one, and in 44 magnetic insulators of 3d metals it missed by 0.7 eV on average.", "The remaining notes are on the crystal's structure and ground state.", "The magnetic orders were compared without spin–orbit coupling, which is strong on Os, and can change which is lowest.", "r²SCAN can choose the wrong magnetic order, or give one to a crystal that really has none."], "caution": "Some of these results are doubtful; see the notes after them.", "structure": {"cell": {"a": 11.461, "b": 6.847, "c": 11.682, "beta": 108.68}, "sites": [["Na", "2a", 0, 0, 0], ["Na", "2d", 0, 0.5, 0.5], ["Na", "8j", 0.0001, 0.2478, 0.2562], ["Tl", "4e", 0.25, 0.25, 0], ["Tl", "4f", 0.25, 0.25, 0.5], ["Tl", "4i", 0.2462, 0, 0.7469], ["Os", "4i", 0.249, 0, 0.2536], ["O", "4i", 0.1293, 0, 0.856], ["O", "4i", 0.1509, 0, 0.3689], ["O", "4i", 0.3517, 0, 0.1551], ["O", "4i", 0.3596, 0, 0.6284], ["O", "8j", 0.1487, 0.2014, 0.1552], ["O", "8j", 0.1501, 0.2926, 0.639]], "relaxed_in": "r²SCAN", "starting_structure": "a calculated one from the Alexandria database"}, "values": {"refractive_index_at_long_wavelengths": 3.03, "electronic_permittivity": 9.67, "refractive_index_at_589_nm": 1.9, "refractive_index_at_589_nm_by_polarisation": {"along c": 1.89, "along b": 1.7, "perpendicular to the bc plane": 2.1}, "birefringence_at_long_wavelengths": 1.746, "birefringence_at_589_nm": 0.401, "abbe_number": null, "onset_of_direct_absorption_at_1_per_μm_eV": 1.16, "onset_above_band_gap_eV": 0.19, "onset_of_direct_absorption_at_10_per_μm_eV": 1.3, "direct_absorption_at_589_nm_per_μm": 31, "efficiency_of_an_ideal_solar_cell_0.5_μm_thick_by_direct_absorption_percent": 26.7}, "ground_state": {"method": "r²SCAN", "program": "dft", "energy_above_hull_meV_per_atom": 33, "magnetic_order": "antiferromagnetic"}, "notes_on_the_results": {"notes": ["Every transition is moved up by 0.45 eV, which makes the least direct gap 0.98 eV, as in HSE06. That is also its band gap, to within 0.02 eV.", "The transition across r²SCAN's least direct gap is forbidden or nearly so: its Kane energy 2|p|²/m is under 0.01 eV. The first transition at that point whose mean Kane energy is 1 eV or more lies 0.54 eV higher.", "Some polarisation reaches 1 per μm at 1.14 eV, and at 1.37 eV all of them do, a spread of 0.23 eV. The first polarisation lies at 5° from c and the last perpendicular to the bc plane, 86° apart.", "Up to 8 eV, the mean ε₂, smoothed by 0.1 eV, has peaks of 22 at 1.5 eV, 5.4 at 3.4 eV and 3.8 at 6.5 eV.", "Light of 589 nm lies above the direct gap, so the index there is the real part of a complex one, which we haven't tested and which can change fast with the wavelength. The mean index doesn't rise from 656 nm to 486, where it is 1.89 and 1.62, so it has no Abbe number.", "The mean indices, the absorption, its onsets and the efficiency are from n and k averaged over the three principal polarisations, whose permittivities are the eigenvalues of the complex tensor. The electronic permittivity is the mean of those eigenvalues in the static limit, and so needn't be the mean index squared. At 589 nm the three polarisations have indices of 1.70, 1.89 and 2.10, and coefficients 4πk/λ of 30, 60 and 1.8 per μm. The onsets that are given for single polarisations are for linear ones, which needn't be these. Where the polarisations differ much, a real film or powder can be far from their mean, depending on its grains' size and orientation. Strong transitions at lower photon energies push at least one polarisation's ε₁ near or below zero there. Local fields and those transitions' lifetimes would move and weaken that resonance, so the values at this wavelength are only rough.", "Sunlight (AM1.5G) offers 49.9 mA/cm² above the band gap of 0.97 eV, of which a film 500 nm thick on a mirror, with no reflection at its front, absorbs 42.8. With only the radiative loss of a perfect absorber with that gap, a film's efficiency would be 26.7%.", "HSE06 can hold up moments and open a false gap in a compound of a 4d or 5d metal that is really a metal, as many ruthenates and molybdates are.", "The remaining notes are on the crystal's structure and ground state.", "The crystal's relaxation began in space group R-3m with 15 atoms in the primitive cell, and didn't keep that symmetry.", "The pattern of the opposed spins is in doubt, since the order that was lowest in rougher runs seems to lack a change of structure by which the ground state gained.", "Against the structure on which the magnetic orders were first compared, the lowest one's relaxation strains the crystal by up to 1.3% and shifts atoms by up to 0.25 Å.", "The ground state's band edges weren't searched for again with spin–orbit coupling, so its gap with that may be too wide.", "Without a U, the gap in r²SCAN of a compound with moments on an open d shell can be several times too narrow."]}, "run_times": {"this_property": ["HSE06 single point with band energies (60 atoms, 6 k-points, bands at 5 k-points, spin-polarised): 2.7 min on 32 vCPUs (Intel Xeon).", "PBEsol+U single point (60 atoms, 6 k-points, spin-polarised): 53 s on 4 vCPUs (Intel Xeon).", "HSE06 single point (60 atoms, 6 k-points, spin-polarised): 88 s on 32 vCPUs (Intel Xeon).", "r²SCAN single point with independent-particle optics (60 atoms, 128 k-points, 463 bands, k·p interpolation between the k-points, spin-polarised): 13 min on 16 vCPUs (Intel Xeon).", "r²SCAN single point with independent-particle optics (60 atoms, 128 k-points, 1 k-point for the optics, 97 empty bands, spin-polarised): 11 min on 16 vCPUs (Intel Xeon).", "Together these used 8.5 vCPU-hours."]}}